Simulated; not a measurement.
{"formula": "IrSb3", "space_group": "Im-3", "property": "sound speeds, the Debye temperature, and rough estimates of the thermal conductivity", "method": {"name": "Christoffel's equation for sound, starting from the crystal as relaxed in OFR2", "program": "VASP 6.6.1", "run_in": "OFR2", "by_quantity": ["Debye temperature, longitudinal speed of sound, transverse speed of sound: OFR2, from the elastic constants"], "in_general": "The elastic constants, from strained cells in the ground state's own method, give the speeds and the Debye temperature. Cahill's model gives the conductivity of a glass, and Slack's formula a rough one for the crystal, with no scattering calculated and the anharmonicity guessed from Poisson's ratio. In our test on 51 measured crystals, with r²SCAN's elastic constants, Slack's was typically off by a factor of 2.6, either way. The ground state's own program gives the stresses. Our own scripts fit the elastic constants to them, and apply the published formulas."}, "values": {"longitudinal_sound_speed_of_a_polycrystal_in_km/s": 4.65, "shear_sound_speed_of_a_polycrystal_in_km/s": 2.68, "Debye_mean_of_the_sound_speeds_in_km/s": 2.97, "highest_sound_speed_in_any_direction_in_km/s": 4.89, "lowest_sound_speed_in_any_direction_in_km/s": 2.5, "acoustic_impedance_of_a_polycrystal_in_MRayl": 43.2, "Debye_temperature_from_the_elastic_constants_in_K": 303, "least_lattice_thermal_conductivity_at_300_K_by_Cahill's_model_in_W/(m_K)": 0.61, "lattice_thermal_conductivity_at_300_K_by_Slack's_formula_in_W/(m_K)": 8.3}, "structure": {"cell": {"a": 9.275}, "sites": [["Ir", "8c", 0.25, 0.25, 0.25], ["Sb", "24g", 0, 0.1534, 0.3398]], "relaxed_in": "OFR2", "starting_structure": "a measured one from the Crystallography Open Database"}, "notes_on_the_results": {"notes": ["Sound, from the elastic constants by VASP's OFR2: in a polycrystal 4.65 km/s lengthwise and 2.68 in shear, from a bulk modulus of 112 GPa, a shear modulus of 66.7 GPa and a density of 9.28 g/cm³. Its acoustic impedance is 43.2 MRayl.", "The three waves' speeds in km/s are 4.89, 2.50 and 2.50 along a. Over all directions they range from 2.50 to 4.89.", "Debye temperature: 303 K, from a mean speed of 2.97 km/s, which is over the single crystal's directions and weights the slowest waves most.", "Cahill's model gives 0.61 W/(m K) at 300 K for the conductivity that its lattice would have as a glass, which is roughly the least that it could have.", "Slack's formula gives 8.3 W/(m K) at 300 K, for 16 atoms in the primitive cell and a Grüneisen parameter of 1.51, which is only guessed from Poisson's ratio, 0.25. No scattering of phonons was calculated."]}, "run_times": {"this_calculation": ["The learned potential PET-OMat, finite-difference Hessian to precondition DFT's relaxation, 2 runs (16 atoms): 14 s each on 4 vCPUs (AMD EPYC).", "VASP, OFR2 relaxation in a fixed cell for the elastic constants, 2 runs (16 atoms, 7×7×7 k-mesh, 3 steps): 39 to 53 min each on 32 vCPUs.", "Together these used 49 vCPU-hours."]}}